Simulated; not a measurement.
{"formula": "Y4AuTeSe2", "space_group": "P2/m", "property": "orbital make-up of the electronic states", "method": {"name": "r²SCAN+rVV10, with Löwdin's projections of the states", "program": "our DFT code", "known_error": "In our tests on 61 crystals, our DFT code and VASP agreed within 0.05 eV on a centre and 1 point on a share nine times in ten, but another choice of orbitals often changes a share by 10 to 60% of itself, and typically moves a centre by 0.1 eV, or by 0.3 for an early metal's d and 0.7 for a metal's p."}, "notes": ["Our DFT code projects the states on free atoms' orbitals, made orthogonal by Löwdin's method, and our own script averages over energy, so counts and shares are approximate.", "A shell's centre is the mean energy of the middle 80% of its filled states, over all its element's atoms, and its marks are the means around their 10% and 90% points. Its count includes its share of the bonds, so a formally empty shell has one too.", "Energies are from the Fermi level, and states are counted down to −12 eV, or −17 for Y 4d, Te 5s, Te 5p and Se 4p. A shell may have gaps between its marks, so its centre is a mean and needn't be a level. Weight in a distant band can pull a mark far out, and the centre too.", "Densities of states are of both spins, and are converged to about 5%, except beside narrow peaks and in dips. Those at the Fermi level are averaged over about 0.1 eV, so beside a steep edge they take in its tail.", "The rest of the states lies in shells that aren't named, such as most elements' outer s, or in no orbital, as between the atoms. Most metals' empty p shells aren't projected on, so their neighbours' counts and shares take in part of that weight.", "The d shell of Y is wide enough to take in part of the neighbours' states, so its weight in the filled states and at the Fermi level can be too high.", "These states are calculated without spin–orbit coupling, which would split Au 5d, Se 4p and Te 5p."], "structure": {"cell": {"a": 7.254, "b": 4.058, "c": 7.333, "beta": 108.29}, "sites": [["Y", "2m", 0.2329, 0, 0.7387], ["Y", "2n", 0.2358, 0.5, 0.2481], ["Au", "1a", 0, 0, 0], ["Te", "1e", 0.5, 0.5, 0], ["Se", "1f", 0, 0.5, 0.5], ["Se", "1g", 0.5, 0, 0.5]], "relaxed_in": "r²SCAN+rVV10", "starting_structure": "a calculated one from the Alexandria database"}, "values": {"filled_shells": {"Y 4d": {"electrons_per_atom": 2.2, "centre_eV": -2.98, "lower_mark_eV": null, "upper_mark_eV": -0.3}, "Au 5d": {"electrons_per_atom": 9.5, "centre_eV": -5.18, "lower_mark_eV": -5.5, "upper_mark_eV": -4.5}, "Te 5s": {"electrons_per_atom": 1.6, "centre_eV": -12.67, "lower_mark_eV": -12.8, "upper_mark_eV": -12.2}, "Te 5p": {"electrons_per_atom": 4.5, "centre_eV": -4.26, "lower_mark_eV": -5.7, "upper_mark_eV": -3.3}, "Se 4p": {"electrons_per_atom": 4.6, "centre_eV": -4.77, "lower_mark_eV": -5.9, "upper_mark_eV": -3.8}}, "states_at_the_fermi_level_per_eV_per_atom": 0.51, "mean_states_per_eV_per_atom_in_ranges_from_the_fermi_level": {"−1.5 to 0 eV": 0.42, "−0.3 to 0 eV": 0.57, "0 to 0.3 eV": 0.45, "0 to 1.5 eV": 0.52}, "shares_at_the_fermi_level_percent": {"Y 4d": 76, "Se 4p": 4, "Te 5p": 2, "Au 5d": 1, "the rest": 16}, "states_at_the_fermi_level_per_eV_per_atom_of_its_element": {"Y 4d": 0.78, "Au 5d": 0.059, "Te 5s": 0.005, "Te 5p": 0.087, "Se 4p": 0.086}}, "ground_state": {"method": "r²SCAN+rVV10", "program": "our DFT code", "energy_above_hull_meV_per_atom": 50, "magnetic_order": "none"}, "notes_on_the_results": {"notes": ["Part of Y 4d lies far down, among the s bands, which pull its lower mark down to −8.2 eV, so that isn't given as a value.", "Within 1.5 eV of the Fermi level the density of states, per eV and atom and averaged over about 0.1 eV, is highest (0.78) at −0.70 eV. It stays above half of that from −0.93 to +0.23 eV. Unaveraged, it is under 0.002, as in a gap or a very light band, from about −2.62 to −1.42 eV."]}, "run_times": {"this_property": ["Our DFT code, r²SCAN+rVV10 single point with density of states (8 atoms, 225 k-points, 1,600-point k-mesh for the density of states): 39 s on 16 vCPUs (AMD EPYC)."]}}